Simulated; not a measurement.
{"formula": "PtB", "space_group": "R-3m", "property": "optical response and colour of a metal", "method": {"name": "r²SCAN", "program": "dft", "known_error": "In our tests on 21 metals, its reflectance near 633 nm missed the measured one by 4 percentage points in the median, but by 19 to 28 in copper, TiN and AuAl₂, and in an earlier test by 38 in VN."}, "notes": ["The spectrum is that of independent particles, without local fields or spin–orbit coupling. The free electrons' damping isn't calculated, but taken as 0.1 eV. The transitions between bands are smeared by 0.1 eV, and their lifetimes, which would smooth peaks and dips, are left out.", "A reflectance is a flat surface's at normal incidence, and the colour is that of its mirror reflection in daylight. They and ε are means over polarisations. The film is free-standing and has that mean ε, and the sunlight is AM1.5G. The sphere is far smaller than the wavelength, and a value for a range is a mean over photon energy.", "The lowest plasmon is taken as the first energy at which ε₁ rises through zero with an ε₂ under 2, or under 5 if that zero is sharp. The strongest peak of energy loss can lie far higher. Over 8 eV ε₁ often grazes zero, so the plasmon can be many eV wide, and another zero could have counted. Its energy hasn't been tested against measurement."], "values": {"unscreened_plasma_energy_of_free_electrons_eV": 3.93, "least_unscreened_plasma_energy_over_polarisations_eV": 2.41, "polarisation_of_plasmon_and_onset": "across c", "lowest_plasmon_eV": 22.1, "interband_onset_eV": null, "reflectance_percent": {"450 nm": 42, "550 nm": 45, "633 nm": 48, "650 nm": 48}, "permittivity_at_633_nm": {"ε1": 3.4, "ε2": 16}, "interband_ε2": {"0.5 eV": 57, "0.75 eV": 31, "1 eV": 21, "1.25 eV": 18, "1.5 eV": 17, "2 eV": 15, "3 eV": 11, "5 eV": 12}, "colour_CIELAB": {"L*": 73, "a*": 1, "b*": 4, "C*": 4}, "sunlight_absorbed_by_an_opaque_piece_percent": 48, "daylight_through_a_10_nm_film_percent": 31, "width_of_hyperbolic_range_eV": 0.0, "absorption_of_a_small_sphere_in_water_um2_per_um3": {"400 to 700 nm": 15, "700 to 1350 nm": 6.5}, "mean_interband_ε2_from_800_to_2500_nm": 26}, "structure": {"cell": {"a": 3.079, "c": 17.012}, "sites": [["Pt", "6c", 0, 0, 0.2363], ["B", "6c", 0, 0, 0.362]], "relaxed_in": "r²SCAN", "starting_structure": "a calculated one from the Open Quantum Materials Database"}, "ground_state": {"method": "r²SCAN", "program": "dft", "energy_above_hull_meV_per_atom": 13, "magnetic_order": "none"}, "notes_on_the_results": {"notes": ["The DFT code found the electrons' ground state again for the spectrum, with its own PAW datasets, at the structure that an earlier build had relaxed. The spectrum's ε₁ includes, at each photon energy, the part from the empty bands above those that are summed, and from the atoms' cores where their datasets allow that.", "The free electrons' plasma energy is 3.93 eV (4.5 across c and 2.4 along c). The plasmon is given for light polarised across c, where the crystal conducts best. That polarisation's ε₁ first rises through zero at 1.70 eV, but with an ε₂ of 16 that is too damped to count as a plasmon. The lowest zero that is sharp, or has little loss, is the plasmon at 22.10 eV.", "Up to 8 eV, the mean ε₂ of the transitions between bands has a local peak of 12 at 4.9 eV. For light polarised across c, the ε₂ of the transitions between bands is already over 1 at 0.3 eV, the lowest energy that is looked at, so no onset is given. A clear window, in which it stays under 1 just above the plasmon, is looked for only where the plasmon lies under 5 eV.", "The absorption of a small sphere of it in water has no strong, clear peak between 0.5 and 5 eV, but rises to 40 μm² per μm³ by 5 eV. The sphere's plasmon needs ε₁ near −3.5 and a small ε₂.", "From 0.32 eV to 1.70 eV, ε₁ is negative for one polarisation and positive for another, and that is the widest of several such stretches. But to count as hyperbolic it has to be larger in size than ε₂ in both, and no such range is 0.05 eV wide. Within that stretch it comes nearest at 1.11 eV, where ε is −13 + 21i across c and 12 + 20i along c."]}, "run_times": {"this_property": ["r²SCAN single point with independent-particle optics (4 atoms, 1,372 k-points, 27 empty bands, k·p interpolation between the k-points): 14 s on 16 vCPUs (Intel Xeon)."]}}